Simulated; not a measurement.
{"formula": "Sn", "space_group": "Fd-3m", "property": "relaxed structure and ground state", "method": {"name": "PBEsol", "program": "dft", "in_general": "The crystal is relaxed with density functional theory in a plane-wave PAW code, using PBEsol, a GGA functional, with spin. DFT starts from a learned potential's guess (PET-MAD or PET-OMat) where that lies near the starting structure, and from the starting structure too where the guess goes far. A few collinear magnetic orders are tried wherever a moment survives, and the relaxation keeps the starting symmetry unless such an order lowers it. All this is at 0 K, for perfectly ordered crystals, without zero-point energy, spin–orbit coupling, a Hubbard U or long-range dispersion forces."}, "structure": {"origin_choice": 2, "cell": {"a": 6.539}, "sites": [["Sn", "8a", 0.125, 0.125, 0.125]], "relaxed_in": "PBEsol", "starting_structure": "a measured one from the Crystallography Open Database", "before_relaxation": {"space_group": "Fd-3m", "origin_choice": 2, "cell": {"a": 6.491}, "sites": [["Sn", "8a", 0.125, 0.125, 0.125]]}}, "values": {"volume_Å3_per_atom": 34.96, "density_g_per_cm3": 5.64, "formation_energy_eV_per_atom": 0.026, "band_gap_eV": 0.0, "magnetic_order": "none"}, "measured": ["Measured at an unlisted temperature: a = 6.491 Å (Wyckoff, Crystal Structures, volume 1, 1963; COD 9008568). The relaxed volume is 2.2% larger."], "notes_on_the_results": {"notes": ["Relaxed Sn: space group Fd-3m, 2 atoms in the primitive cell, 34.96 Å³ per atom, 5.64 g/cm³", "Neighbours: Sn has 4 Sn at 2.83 Å [tetrahedron].", "Formation energy: 0.026 eV per atom, from white Sn (space group I4_1/amd; PBEsol puts this form 26 meV per atom lower than grey Sn).", "Magnetism: no moments survive from a start with parallel spins.", "Band gap (PBEsol): none, as the valence and conduction bands overlap, by at least 0.19 eV. The density of states at the Fermi level, averaged over about 0.1 eV, is 0.06 per eV per atom."]}, "run_times": {"this_calculation": ["PBEsol single point (2 atoms, 5×5×5 k-mesh, spin-polarised): 4 s on 4 vCPUs (Intel Xeon).", "PBEsol relaxation, 2 runs (2 atoms): 4 s (11×11×11 k-mesh, 5 steps) and 7 s (15×15×15 k-mesh, 4 steps) on 4 vCPUs (Intel Xeon).", "PBEsol single point with band energies, 4 runs (2 atoms, 9×9×9 k-mesh): from 2 s (bands at 12 k-points) to 5 s (bands at 332 k-points) on 4 vCPUs (Intel Xeon), summing to 12 s.", "Together these used 1.8 vCPU-minutes."]}}